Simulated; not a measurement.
{"material": "amorphous C₅₀H₅₀ at 1.538 g/cm³", "family": "covalent amorphous films", "design": {"base": "C", "second": "H", "second_percent": 50, "third": null, "third_percent": 0, "fourth": null, "fourth_percent": 0, "packing": 69}, "nominal_atomic_percent": {"C": 50.0, "H": 50.0}, "method": "One cell of this glass, which learned potentials quenched from the melt and DFT then relaxed. One cell's values scatter about the glass's. Springs hindered gas molecules from forming while it was hot, and where there is Si they also hinder any O from bonding to C or H. The density is an input. So fast a quench leaves far more dangling bonds than a real film has, and the composition may really crystallise or unmix. VASP then calculated the cells in r²SCAN+rVV10 at one k-point, without spin. A cell counts as relaxed if no force is over 0.15 eV/Å. A learned potential proposes how the ions follow a strain or a field, and directions in which it slides are pinned. That can leave one cell's modulus a fifth too high. The moduli are Voigt's averages, an upper bound. Neighbours are counted within 0.4 Å of the sum of their covalent radii but not across four-membered rings, and their means are over the atoms other than hydrogen. The mean bond length averages each kind of bond's median, and leaves out bonds to hydrogen. The formation energy is from the elements' crystals and molecules, whose runs had their own cutoff and k-meshes, with no correction. The electrons' responses are plain r²SCAN's. The spectrum is of independent electrons on a finer mesh, with the empty bands raised by HSE06's shift. The index is at 633 nm, from ε∞ in a finite field, with that spectrum's dispersion. A defect's absorption can pull a cell's index below √ε∞.", "check_against_measurements": {"summary": "Against measurements on deposited films, at their measured densities, this method's mean error, and its root-mean-square error in a change, were: Young's modulus 15% high and 31% (9 cases, and 4 with no value); index 31% high and 76% (10 cases, and 7 with no value); dielectric constant κ 4% low and 23% (13 cases, and 1 with no value). Over amorphous materials of all sorts, they were 1% high and 2% for 50 bond lengths, and 1% high and 13% for 53 coordination numbers. The index did no better than predicting no change. No formation energy or thermal conductivity was compared.", "properties": {"Young's modulus": {"bar": "missed, with an error in a change of 31%, against a bar of 22% and 143% for predicting no change", "least_change_taken_as_resolved": "37%"}, "dielectric constant κ": {"bar": "missed, with an error in a change of 23%, against a bar of 15% and 40% for predicting no change", "least_change_taken_as_resolved": "27%"}, "mean bond length": {"bar": "missed, with an error in a change of 2.7% among films, against a bar of 2% and 22% for predicting no change", "least_change_taken_as_resolved": "4%"}, "mean coordination number": {"bar": "missed, with an error in a change of 13% (15% among films), against a bar of 10% and 69% for predicting no change", "least_change_taken_as_resolved": "17%"}}, "failed": {"refractive index": "an error in a change of 76%, against a bar of 3.5% and 18% for predicting no change"}}, "atoms_in_the_cell": {"C": 76, "H": 76}, "density_g_per_cm3": 1.538, "youngs_modulus_gpa": 56.851, "mean_coordination": 3.447, "mean_bond_length_angstrom": 1.485, "formation_energy_ev_per_atom": 0.067, "pressure_gpa": 4.236, "bulk_modulus_gpa": 55.882, "shear_modulus_gpa": 21.365, "hse06_gap_between_levels_at_gamma_ev": 0.483, "failures": ["It gave no response to a field. The electrons didn't reach self-consistency."], "structure_from_the_learned_potential": {"cubic_cell_side_angstrom": 10.223, "positions_angstrom": {"C": [[1.824, 5.672, 2.314], [9.343, 7.542, 3.253], [1.829, 7.73, 5.91], [1.436, 7.628, 9.359], [3.842, 6.772, 7.204], [6.068, 9.48, 8.267], [8.515, 4.167, 9.654], [9.265, 9.405, 6.358], [2.066, 9.139, 5.898], [9.999, 9.383, 5.007], [6.444, 0.918, 6.436], [1.453, 7.168, 2.159], [0.757, 8.75, 9.057], [2.68, 9.698, 2.888], [9.625, 0.834, 1.912], [3.876, 8.196, 9.516], [2.49, 2.038, 8.935], [2.586, 2.555, 0.183], [10.071, 4.386, 3.282], [5.329, 8.506, 7.633], [5.819, 9.702, 9.623], [5.757, 7.901, 6.392], [1.163, 4.983, 3.57], [2.661, 7.748, 10.169], [0.256, 4.162, 0.905], [7.09, 10.133, 7.405], [7.127, 6.744, 0.106], [7.85, 4.133, 8.303], [10.201, 7.504, 1.952], [0.91, 5.694, 4.982], [9.774, 5.109, 5.489], [2.431, 1.531, 4.283], [5.525, 8.211, 2.383], [7.709, 3.909, 0.579], [2.562, 6.721, 6.449], [4.221, 7.883, 8.182], [7.486, 5.52, 7.698], [5.059, 5.913, 5.007], [7.931, 3.696, 4.259], [6.975, 3.054, 5.175], [1.049, 10.175, 9.259], [10.106, 7.991, 4.454], [9.351, 3.995, 4.512], [1.149, 9.945, 5.329], [7.343, 3.829, 3.004], [8.136, 9.8, 0.31], [2.471, 7.882, 1.3], [1.532, 2.835, 8.054], [4.634, 9.131, 1.523], [1.644, 4.67, 1.177], [8.267, 7.018, 9.425], [2.204, 0.551, 8.936], [9.291, 0.403, 0.559], [1.402, 1.114, 5.025], [5.998, 3.486, 3.055], [0.797, 7.195, 5.047], [7.081, 8.193, 5.898], [3.827, 2.239, 8.256], [7.808, 9.161, 6.492], [5.719, 2.815, 4.32], [9.553, 4.283, 2.052], [8.168, 4.05, 1.844], [10.07, 0.834, 9.63], [6.438, 1.278, 0.989], [3.37, 0.614, 3.569], [4.024, 4.654, 0.452], [9.824, 4.451, 9.82], [8.404, 6.562, 8.186], [7.516, 1.748, 5.753], [2.056, 5.406, 5.965], [2.679, 4.019, 0.588], [4.783, 9.004, 0.034], [3.245, 8.902, 1.967], [6.577, 3.338, 8.392], [6.766, 0.244, 0.231], [4.913, 6.879, 6.111]], "H": [[4.631, 1.761, 8.81], [9.484, 10.037, 4.312], [4.282, 6.009, 4.243], [5.745, 1.543, 6.967], [1.8, 2.087, 0.774], [3.96, 5.803, 7.713], [9.743, 6.804, 1.258], [10.006, 8.596, 8.621], [8.552, 3.648, 7.616], [4.924, 10.137, 1.8], [0.979, 6.675, 9.126], [1.768, 2.63, 7.014], [10.157, 8.485, 1.478], [8.033, 9.038, 1.092], [7.967, 1.172, 4.94], [9.324, 1.88, 2.091], [1.705, 4.807, 6.799], [0.221, 1.835, 9.805], [3.013, 10.153, 8.58], [8.487, 8.199, 3.084], [2.553, 2.592, 4.099], [5.299, 3.556, 2.245], [0.381, 3.069, 0.855], [6.5, 7.622, 0.19], [0.477, 0.808, 2.117], [3.5, 2.09, 0.573], [4.806, 3.902, 0.45], [6.066, 3.289, 7.446], [4.769, 3.046, 4.813], [5.882, 3.846, 9.049], [2.857, 4.809, 5.52], [3.938, 1.198, 2.841], [5.336, 7.159, 2.172], [8.322, 1.975, 6.456], [6.477, 5.944, 9.989], [7.14, 1.723, 1.674], [9.027, 5.897, 5.471], [0.472, 2.672, 8.197], [8.254, 9.283, 9.588], [9.091, 0.236, 2.645], [3.002, 9.538, 6.267], [6.668, 3.69, 0.452], [4.128, 0.216, 4.265], [1.863, 4.178, 3.816], [5.872, 0.351, 5.699], [9.422, 0.884, 8.75], [6.018, 6.022, 4.504], [5.3, 8.393, 3.435], [9.287, 6.801, 7.606], [7.471, 5.441, 6.615], [1.705, 7.552, 3.142], [7.47, 6.494, 1.108], [4.998, 4.896, 5.387], [0.668, 1.836, 5.366], [6.465, 5.755, 7.997], [5.451, 1.712, 0.925], [7.527, 7.544, 5.154], [9.51, 0.132, 6.834], [5.642, 1.733, 4.125], [6.582, 8.408, 2.231], [9.818, 3.066, 4.882], [3.785, 1.809, 7.254], [4.24, 5.4, 1.213], [9.794, 8.657, 6.943], [4.035, 3.302, 8.155], [7.804, 0.467, 8.008], [9.859, 4.762, 6.516], [6.733, 2.333, 8.776], [2.893, 5.692, 2.529], [9.053, 7.607, 9.853], [6.734, 3.723, 5.999], [8.928, 6.544, 3.411], [1.738, 3.884, 8.248], [0.198, 4.776, 8.986], [1.641, 9.541, 3.13], [4.09, 5.184, 9.719]]}}, "structure_relaxed_by_dft": {"cubic_cell_side_angstrom": 10.223, "positions_angstrom": {"C": [[1.818, 5.729, 2.254], [9.298, 7.521, 3.275], [1.829, 7.665, 5.911], [1.392, 7.652, 9.334], [3.847, 6.722, 7.181], [6.08, 9.424, 8.274], [8.523, 4.171, 9.576], [9.274, 9.384, 6.358], [2.088, 9.074, 5.917], [10.023, 9.351, 5.017], [6.479, 0.914, 6.505], [1.382, 7.208, 2.126], [0.692, 8.778, 9.094], [2.607, 9.748, 2.86], [9.538, 0.892, 2.034], [3.86, 8.171, 9.504], [2.486, 2.024, 8.97], [2.593, 2.561, 0.21], [10.142, 4.327, 3.202], [5.341, 8.458, 7.635], [5.814, 9.664, 9.626], [5.756, 7.878, 6.373], [1.218, 4.972, 3.503], [2.62, 7.755, 10.149], [0.271, 4.209, 0.817], [7.113, 10.085, 7.43], [7.142, 6.72, 0.096], [7.828, 4.185, 8.237], [10.126, 7.523, 1.949], [0.923, 5.646, 4.928], [9.778, 5.035, 5.396], [2.405, 1.543, 4.358], [5.446, 8.199, 2.379], [7.742, 3.861, 0.511], [2.55, 6.653, 6.443], [4.222, 7.832, 8.178], [7.489, 5.592, 7.65], [5.056, 5.896, 4.972], [8.032, 3.526, 4.157], [7.057, 2.964, 5.127], [0.981, 10.203, 9.323], [10.092, 7.95, 4.466], [9.441, 3.88, 4.427], [1.174, 9.892, 5.366], [7.382, 3.766, 2.941], [8.102, 9.794, 0.411], [2.4, 7.928, 1.267], [1.549, 2.859, 8.101], [4.577, 9.148, 1.524], [1.654, 4.726, 1.108], [8.29, 7.017, 9.423], [2.147, 0.549, 8.98], [9.245, 0.455, 0.679], [1.429, 1.081, 5.146], [6.022, 3.494, 3.041], [0.79, 7.149, 5.035], [7.071, 8.191, 5.857], [3.83, 2.176, 8.283], [7.81, 9.135, 6.478], [5.786, 2.726, 4.291], [9.586, 4.266, 1.991], [8.204, 3.992, 1.777], [10.027, 0.879, 9.725], [6.375, 1.314, 0.893], [3.298, 0.694, 3.502], [4.065, 4.647, 0.467], [9.817, 4.523, 9.742], [8.416, 6.613, 8.163], [7.565, 1.698, 5.788], [2.046, 5.338, 5.947], [2.7, 4.041, 0.577], [4.749, 8.998, 0.024], [3.179, 8.938, 1.952], [6.518, 3.45, 8.32], [6.744, 0.226, 0.236], [4.923, 6.849, 6.092]], "H": [[4.627, 1.689, 8.846], [9.526, 10.032, 4.329], [4.242, 5.992, 4.241], [5.831, 1.568, 7.072], [1.794, 2.114, 0.804], [3.992, 5.748, 7.685], [9.655, 6.82, 1.261], [9.953, 8.636, 8.621], [8.497, 3.685, 7.528], [4.875, 10.152, 1.805], [0.981, 6.705, 8.995], [1.79, 2.672, 7.055], [10.063, 8.514, 1.49], [7.994, 9.032, 1.193], [8.012, 1.072, 5.006], [8.903, 1.743, 2.426], [1.649, 4.753, 6.774], [0.189, 1.877, 9.882], [2.927, 10.121, 8.597], [8.427, 8.172, 3.139], [2.543, 2.618, 4.28], [5.298, 3.563, 2.248], [0.397, 3.117, 0.745], [6.469, 7.574, 0.126], [0.35, 1.22, 2.186], [3.506, 2.101, 0.614], [4.832, 3.876, 0.432], [6.016, 3.432, 7.36], [4.852, 2.934, 4.831], [5.848, 3.992, 8.982], [2.854, 4.726, 5.526], [3.755, 1.34, 2.74], [5.253, 7.15, 2.138], [8.373, 1.943, 6.488], [6.544, 5.868, 10.006], [7.023, 1.809, 1.596], [9.005, 5.799, 5.327], [0.482, 2.704, 8.239], [8.281, 9.248, 9.709], [9.316, 0.075, 2.722], [3.042, 9.454, 6.27], [6.697, 3.645, 0.388], [4.152, 0.33, 4.097], [1.973, 4.206, 3.723], [5.845, 0.383, 5.785], [9.359, 0.954, 8.852], [5.991, 6.046, 4.427], [5.199, 8.359, 3.434], [9.311, 6.847, 7.59], [7.473, 5.528, 6.563], [1.63, 7.586, 3.115], [7.472, 6.529, 1.12], [5.035, 4.865, 5.332], [0.752, 1.782, 5.63], [6.469, 5.836, 7.957], [5.385, 1.734, 0.759], [7.505, 7.547, 5.099], [9.51, 0.115, 6.841], [5.74, 1.653, 4.036], [6.51, 8.39, 2.248], [9.964, 2.985, 4.805], [3.783, 1.725, 7.287], [4.31, 5.353, 1.263], [9.793, 8.631, 6.95], [4.065, 3.234, 8.163], [7.841, 0.38, 8.06], [9.836, 4.722, 6.44], [6.624, 2.434, 8.7], [2.893, 5.795, 2.453], [9.082, 7.593, 9.862], [6.855, 3.722, 5.889], [8.908, 6.505, 3.415], [1.771, 3.904, 8.321], [0.175, 4.901, 8.914], [1.575, 9.576, 3.133], [4.14, 5.219, 9.756]]}}, "run_times": ["melt and quenches on learned NEPs in LAMMPS, and an anneal on PET-MAD-S 1.6, 6 runs (152 atoms): 10,534 to 12,219 s each on 4 vCPUs (AMD EPYC).", "r²SCAN+rVV10 relaxation in VASP, 5 runs (152 atoms): 522 to 4,660 s each on 16 vCPUs (AMD EPYC, Intel Xeon).", "a step, with no result, 3 runs: 3,124 to 4,181 s each on 16 vCPUs (AMD EPYC, Intel Xeon).", "r²SCAN+rVV10 elastic constants in VASP, 5 runs (152 atoms): 935 to 2,446 s each on 16 vCPUs (AMD EPYC, Intel Xeon).", "HSE06 levels in VASP, 3 runs (152 atoms): 57 to 338 s each on 16 vCPUs (AMD EPYC, Intel Xeon).", "r²SCAN optical spectrum in VASP, 3 runs (152 atoms): 329 to 1,789 s each on 16 vCPUs (AMD EPYC, Intel Xeon)."]}